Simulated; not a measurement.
{"formula": "BaBiGaO4", "space_group": "P2_1/m", "property": "lattice thermal conductivity", "of": {"temperature_K": 300}, "method": {"name": "the phonons' Boltzmann equation with three-phonon, four-phonon and isotope scattering, and wave-like tunnelling between branches, on forces from r²SCAN", "program": "The DFT code, phono3py 4.13 and FourPhonon 1.3, with our own scripts for the force constants", "known_error": "In our tests near 300 K, some in PBEsol, crystals that were too anharmonic for this method or had imaginary modes came out at 0.3 to 4 times the measured value."}, "notes": ["The crystal is taken as perfectly ordered, and any mixing of its elements on one kind of site, as in a solid solution, would usually lower the conductivity, and greatly if their masses differ widely.", "An element's sites are numbered in the order in which the structure lists them.", "Wavevectors q are in the reciprocal axes of the conventional cell.", "The vibrations are calculated without spin–orbit coupling, which can shift them with such heavy atoms.", "The remaining notes are on the crystal's structure and ground state.", "With spin–orbit coupling a gap in r²SCAN is usually too narrow, so it needn't be nearer the real one than the gap without."], "caution": "Some of these results are doubtful; see the notes after them.", "values": {"conductivity_W_per_m_K": null}, "structure": {"cell": {"a": 6.38, "b": 5.848, "c": 7.489, "beta": 115.08}, "sites": [["Ba", "2e", 0.2052, 0.25, 0.4677], ["Bi", "2e", 0.3069, 0.25, 0.0352], ["Ga", "2e", 0.78, 0.25, 0.7963], ["O", "2e", 0.9565, 0.25, 0.6596], ["O", "2e", 0.9906, 0.25, 0.061], ["O", "4f", 0.4229, 0.5044, 0.2578]], "relaxed_in": "r²SCAN", "starting_structure": "a calculated one from the Alexandria database"}, "ground_state": {"method": "r²SCAN", "program": "dft", "energy_above_hull_meV_per_atom": 70, "magnetic_order": "none"}, "notes_on_the_results": {"notes": ["The conductivity isn't settled, since at 300 K the calculated widths of its phonons are on average 15.3% of their frequencies, counting none as over 100%, and we trust this perturbation theory only up to 8%. Without four-phonon scattering, whose calculated rates are unsure once they are so high, the mean width would be 6.9%. The fitted force constants give no imaginary phonon.", "The solution itself came to 0.78 W/(m K), as a mean over directions. That and the figures below may be far off, and count as no values. In our tests, crystals that were too anharmonic mostly came out at 0.4 to 0.9 times their measured conductivities, but CuI at 4 times. The force constants were fitted to the forces in 100 randomly displaced supercells, with Born charges found by perturbation theory with r²SCAN.", "By direction, the solution came to 0.60 W/(m K) along a, 1.04 along b and 0.69 along c.", "The heat capacity is 1.88 MJ/(m³ K). In displacements as large as classical thermal motion's, the cubic forces are 18% of the harmonic ones. The strongest bonds set that figure, which says little of a loosely held atom. Over all the modes, most of which carry little heat, the phonons' widths are on average 15.3% of their frequencies, and would be 6.9% without four-phonon scattering. Four-phonon collisions make 29% of the scattering of those that carry the heat.", "Half of the heat is carried by phonons below 44 cm⁻¹, and nine tenths below 503, in a spectrum that reaches 711 and whose widest gap runs from 335 to 413. Half is carried by free paths of over 1.5 nm, in modes that hold 1.8% of the heat capacity. Half is carried by phonons that are faster than 1.7 km/s, and half by those that live longer than 0.90 ps. These medians follow whichever modes still carry the heat, so more scattering can raise them.", "By frequency, in steps of 100 cm⁻¹ from zero, the shares of the heat are 59, 11, 9, 4, 6 and 7%, with 4% above 600. By branch, counted from the lowest at each wavevector, the first 6 carry 14, 22, 15, 1, 2 and 1%, and the other 36 together 45%.", "These are the 8 modes with the largest shares of the heat on this mesh of 567 wavevectors, each with its number of equivalent wavevectors, its frequency, speed and lifetime, and their joint share: branch 1 at q = (1/9, 0, −1/7), ×2, 9 cm⁻¹, 1.6 km/s, 68 ps, 3.8%; branch 3 at q = (1/9, 0, 0), ×2, 19 cm⁻¹, 3.1 km/s, 14 ps, 3.0%; branch 2 at q = (1/9, 0, −1/7), ×2, 13 cm⁻¹, 1.8 km/s, 34 ps, 2.6%; branch 3 at q = (0, 0, 1/7), ×2, 24 cm⁻¹, 3.3 km/s, 10 ps, 2.5%; branch 3 at q = (1/9, 0, −1/7), ×2, 21 cm⁻¹, 2.9 km/s, 12 ps, 2.4%; branch 2 at q = (0, 1/9, 0), ×2, 12 cm⁻¹, 1.9 km/s, 28 ps, 2.2%; branch 2 at q = (1/9, 0, 0), ×2, 10 cm⁻¹, 1.7 km/s, 36 ps, 2.2%; branch 1 at q = (1/9, 0, 0), ×2, 10 cm⁻¹, 1.7 km/s, 36 ps, 2.2%. The modes nearest Γ also stand for the longer waves that the mesh misses, so their shares, and those of the lowest frequencies, depend on the mesh. The four-phonon rates are sampled at random, so the lifetime and share of a mode that is scattered mostly that way can be far off.", "It would be 40% higher without four-phonon scattering, the same with one isotope of each element, and the same by relaxation times, which treat every collision as resisting the flow. Tunnelling between modes gives 40% of it, or 0.31 W/(m K), which is left out of the shares of the heat above. Our own correction for the longest sound waves, which phono3py's mesh samples poorly, gives 8% of the conductivity. In grains of 100 nm, whose walls scatter every phonon, it is 0.71 W/(m K), or 91% as much. That includes 0.31 W/(m K) of tunnelling, which was calculated again with the walls' scattering added to the modes' widths. Of the heat in those grains, tunnelling aside, half is carried below 76 cm⁻¹ and nine tenths below 520, and the lowest three branches carry 44%. With tunnelling, the conductivity within such a grain is 0.52 W/(m K) along a, 1.01 along b and 0.60 along c. Tunnelling isn't calculated again for the mean values without four-phonon scattering and with one isotope of each element, but is held at 0.31 W/(m K).", "By the fitted force constants, the lowest optical mode at Γ is 43 cm⁻¹, moving the atoms mostly along b, with 65% of its kinetic energy on Bi and 16% on O; and the lowest mode of the waves that double the cell, at q = (0, 0, 1/2), is 19 cm⁻¹, moving the atoms mostly along b, with 64% of its kinetic energy on Bi, 22% on O (11% on O1 and 10% on O3) and 13% on Ga. Under 40 cm⁻¹ the fit can be off by tens of cm⁻¹, and can hide a weak instability. A mode can be low because its atoms are heavy, so these shares needn't show which atom is held most loosely.", "At 300 K its phonons are strongly damped. Heat then also shifts their frequencies, which is left out, and can change the value by a third or more.", "A separate calculation of its harmonic spectrum, by frozen waves, found no imaginary mode at its own wavevectors.", "The remaining notes are on the crystal's structure and ground state.", "Without spin–orbit coupling, a wide gap in r²SCAN of an oxide of Bi is typically within about 10% of the measured edge of absorption."]}, "run_times": {"this_property": ["Drawing of randomly displaced supercells: 1 s on 4 vCPUs (AMD EPYC).", "r²SCAN single point, 44 runs: from 5 s (70 atoms, 3 k-points) to 33 s (70 atoms, 6 k-points) on 16 vCPUs, summing to 9.4 min.", "r²SCAN single point, 60 runs: from 8 s (42 atoms, 3 k-points) to 17 s (42 atoms, 2×2×2 k-mesh) on 4 vCPUs (AMD EPYC), summing to 13 min.", "r²SCAN DFPT permittivity and Born charges with their ground state (14 atoms, 36 k-points, further k-points of its own for the field's response): 11 s on 16 vCPUs (AMD EPYC).", "phono3py and FourPhonon, phonon Boltzmann transport with three-phonon scattering and randomly sampled four-phonon processes, after a fit of force constants to given forces (14 atoms, 567 three-phonon q-points): 5.5 min on 16 vCPUs (Intel Xeon).", "Together these used 4.9 vCPU-hours."]}}